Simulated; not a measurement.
{"formula": "K2PuSe3", "space_group": "C2/m", "property": "magnetic ground state among collinear orders", "method": {"name": "r²SCAN+rVV10", "program": "dft", "known_error": "On compounds of Ce, Yb and the actinides in our tests, it told rightly whether a magnet has a net moment or is an antiferromagnet in 29 of 41, and gave moments to 30 of 43 that have no magnetic order."}, "notes": ["The moments are spins alone, and a site's is that within a sphere whose radius is about 0.4 of its atom's shortest bond.", "A label such as Se1 counts that element's sites, in the structure's order.", "The values with spin–orbit coupling rest on a further run, with no atom moved and the spins started along c. All the others leave it out. A small change in an actinide's spin doesn't show that the coupling matters little.", "A partly filled 5f shell has several states in r²SCAN, and a calculation can end in one that is up to 0.1 eV per atom above the lowest, with another gap and another ranking of the magnetic orders.", "The moments on plutonium are the spins alone, without the orbital moment, which opposes the spin and is usually as large or larger. The real moments on plutonium, and their order, may be quite different, or they may vanish. With five 5f electrons plutonium's real moment is about 1 μB at most, and with six it is zero, so a larger spin here doesn't mean a larger real moment.", "r²SCAN puts the filled 5f levels of plutonium too high and the empty ones too low, so the real gap may be much wider than r²SCAN's.", "With spin–orbit coupling a gap in r²SCAN+rVV10 is usually too narrow, so it needn't be nearer the real one than the gap without."], "caution": "Some of these results are doubtful; see the notes after them.", "values": {"magnetic_order": "antiferromagnetic", "kind_of_order_is_decided_in_this_method": false, "net_moment_μB_per_formula_unit": 0.0, "site_moments_μB": {"Pu": [4.23, -4.23], "Se1": [0.1, -0.1], "Se2": [0.13, -0.13]}, "with_spin_orbit": {"sizes_of_spin_moments_μB": {"Pu": 4.01}}, "without_it_on_the_same_k_points": {"sizes_of_spin_moments_μB": {"Pu": 4.23}}, "list_of_orders": [{"order": "the ground state's order (spins opposed in none of the Pu–Pu pairs at 4.31 Å, none at 4.39 Å and all at 7.87 Å)", "energy_meV_per_magnetic_atom": -0.3}, {"order": "parallel spins", "energy_meV_per_magnetic_atom": 0}, {"order": "spins opposed in none of the Pu–Pu pairs at 4.31 Å, all at 4.39 Å and none at 7.87 Å", "energy_meV_per_magnetic_atom": 11.1}, {"order": "spins opposed in none of the Pu–Pu pairs at 4.31 Å, all at 4.39 Å and all at 7.87 Å", "energy_meV_per_magnetic_atom": 11.3}, {"order": "spins opposed in all of the Pu–Pu pairs at 4.31 Å, none at 4.39 Å and none at 7.87 Å", "energy_meV_per_magnetic_atom": 37}]}, "structure": {"cell": {"a": 7.476, "b": 13.087, "c": 7.907, "beta": 108.95}, "sites": [["K", "2a", 0, 0, 0], ["K", "2d", 0, 0.5, 0.5], ["K", "4g", 0, 0.3462, 0], ["Pu", "4h", 0, 0.1678, 0.5], ["Se", "4i", 0.2, 0, 0.7067], ["Se", "8j", 0.2429, 0.1861, 0.2884]], "relaxed_in": "r²SCAN+rVV10", "starting_structure": "a calculated one from the Alexandria database"}, "ground_state": {"method": "r²SCAN+rVV10", "program": "dft", "energy_above_hull_meV_per_atom": 0}, "notes_on_the_results": {"notes": ["By their coarse meshes of k-points, the list's energies can be several meV off.", "The magnetic order is undecided, since the lowest states are too close to rank with confidence. One of them has a net moment of 4.0 μB per formula unit, and the values are for another. Spins are parallel out to 7.54 Å, and opposed in all of the Pu–Pu pairs at 7.87 Å and in all at 7.91 Å. The spins form alternating (001) layers, 7.5 Å apart.", "This is the lowest state found from 11 collinear starts. The list's distances and energies, per Pu, are from rougher runs with fewer k-points, on the structure relaxed from parallel spins. With the full k-points, and relaxed only where that promised a gain, this state lies 0.3 meV per Pu below parallel spins. Relaxing this order promised next to no gain, so its structure is the one to which the parallel start relaxed. The list leaves out further states, from +14.0 up.", "The ground state's band edges weren't searched for again with spin–orbit coupling, so its gap with that may be too wide."]}}